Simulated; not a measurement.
{"subject": "a clean grain boundary", "material": "Cu (fcc)", "boundary": "Σ5 (310)[001] symmetric tilt boundary", "method": "Plane-wave PAW DFT in our DFT code, at 0 K, without vibrations or spin–orbit coupling. The cell is a periodic bicrystal of 40 atoms, with two equivalent boundaries about 12 Å apart. r²SCAN relaxed its atoms (to 0.01 eV/Å, from a shaken start in place of the program's test for saddles) and its third vector, with the other two held at r²SCAN's bulk lattice. The boundary's energy is the bicrystal's excess over the perfect crystal, on the same k-points in the plane. The work of separation is the energy to part one boundary into two faces in the same repeat, so it has no plastic work and no larger reconstruction. The faces are as the cut leaves them, and may keep part of the boundary. r²SCAN relaxed the faces on a coarser mesh, and their energy is on the bicrystal's. The values in PBEsol and RPBE are single points on r²SCAN's structures, scaled evenly to each method's own bulk volume. The bicrystal's mesh has 160 k-points, a Gaussian smearing of 0.15 eV is extrapolated to none, and the smooth cutoff's middle is 450 eV in r²SCAN, 450 eV in PBEsol and 450 eV in RPBE. The search for lower electronic states was on for these energies.", "search": "Potentials only proposed the structures. 1,189 trials, many with annealing, varied the grains' slide and the boundary's number of atoms, in repeats of up to 4 coincidence cells. Most ran on the learned potential NEP89, and the learned potential PET-MAD ranked the best. The first two searches, which were independent, ended on the same energy. r²SCAN relaxed 7 candidates, and this is the lowest that ended soundly, or the simplest within 0.003 J/m² plus 0.7% of it. The cut is the weakest that the potential found among 22 flat and wavy ones.", "lab_check": "This sort missed its lab check, of clean boundaries in metals. The median of three of our higher-energy boundaries stood for a polycrystal. The energies were measured hot, and ours are at 0 K. Works of separation are unchecked.", "our_tests": "These are of samples from all our crystals. Of 62 boundaries searched again, about three times as long and from other seeds, 4 fell by 3 to 5% in energy and no other by over 1%. In 30, grains 1.7 times as thick changed the energy by 1.3% on average (at most 6.5%), and the excess volume by 0.03 Å (10% of its mean). Relaxing 13 again, with no symmetry and the program's own tolerances and test for saddles, left 12 within 0.5%, while one grain of the other transformed. On six, VASP's r²SCAN was within 3% of our DFT code's in the work of separation, and in the energy within 4%, or 0.003 J/m² for a twin of 0.02.", "geometry": {"relation": "The upper grain is the lower one turned by 180° about the boundary's normal.", "disorientation_deg": 36.9, "lower_grain's_directions": {"x": "[001]", "y": "[1-30]"}, "r²SCAN_lattice_constants_A": [3.576, 3.576, 3.576], "in_series": ["symmetric tilt about [001], at 36.9° (the tilt angle, which is 0° on (100))", "the misorientation of the (310) twin, on other planes through [001], at 0.0° (the plane's inclination to (310))"]}, "boundary_energy_J_m2": {"r²SCAN": 0.972, "PBEsol": 1.017, "RPBE": 0.787}, "work_of_separation_J_m2": {"r²SCAN": 2.82, "PBEsol": 2.97, "RPBE": 1.96}, "agreement": "The methods agree on the sign of the boundary's energy, and span 24% of r²SCAN's value. The methods agree on the sign of the work of separation, and span 36% of r²SCAN's value.", "r²SCAN_form": {"about": "A bond joins atoms within 3.05 Å. An atom is disturbed if its nearest shells, of twelve or more atoms, lie, as a root mean square, over a tenth of the shortest bond from their places in either grain. A hole's radius is the distance from its middle to the nearest nucleus. Counts are for one boundary.", "excess_volume_A3_per_A2": 0.33, "repeat_in_coincidence_cells": 1, "repeat's_area_A2": 20.2, "the_boundary's_plane_is": "a mirror", "disturbed_atoms_per_nm2": 29.7, "net_bonds_missing_per_nm2": 14.8, "bonds_cut_in_separation_per_nm2": 54.4, "shortest_distances_A": {"bicrystal": {"Cu–Cu": 2.29}, "bulk": {"Cu–Cu": 2.53}}, "roomiest_hole's_radius_A": {"bicrystal": 2.03, "bulk": 1.79}}, "r²SCAN_sites": {"about": "The 6 most disturbed of the boundary's unlike sites, and then the bulk's.", "columns": ["element", "height_over_the_boundary_A", "in_each_repeat", "bonds", "shortest_bond_A", "mean_bond_A", "voronoi_volume_A3", "bader_charge_e"], "rows": [["Cu", 0.0, 1, 10, 2.41, 2.47, 11.4, -0.1], ["Cu", 0.0, 1, 14, 2.56, 2.75, 14.1, 0.12], ["Cu", 1.15, 2, 10, 2.29, 2.49, 11.9, -0.05], ["Cu", 1.56, 2, 11, 2.43, 2.54, 12.2, 0.03], ["Cu", 2.1, 2, 12, 2.41, 2.57, 11.8, 0.0], ["Cu", 2.71, 2, 12, 2.44, 2.55, 11.6, 0.0], ["Cu", "bulk", null, 12, 2.53, 2.53, 11.4, 0.0]]}, "r²SCAN_other_forms": [{"repeat_in_coincidence_cells": 4, "boundary_energy_J_m2": 1.017, "excess_volume_A3_per_A2": 0.27}, {"repeat_in_coincidence_cells": 3, "boundary_energy_J_m2": 1.048, "excess_volume_A3_per_A2": 0.27}], "r²SCAN_structure": {"about": "The relaxed bicrystal, in Cartesian Å. One boundary lies at z = 11.63, and the other at about 0.", "cell": [[3.576, 0.0, 0.0], [0.0, 5.654, 0.0], [0.0, 0.0, 23.268]], "atoms": ["Cu 2.68 4.71 0.00", "Cu 0.89 0.90 0.00", "Cu 0.89 3.13 1.15", "Cu 2.68 1.40 1.56", "Cu 0.89 5.36 2.10", "Cu 2.68 3.70 2.71", "Cu 0.89 1.96 3.29", "Cu 2.68 0.28 3.83", "Cu 0.89 4.24 4.39", "Cu 2.68 2.54 4.97", "Cu 0.89 0.84 5.54", "Cu 2.68 4.81 6.09", "Cu 0.89 3.11 6.66", "Cu 2.68 1.41 7.24", "Cu 0.89 5.37 7.80", "Cu 2.68 3.70 8.34", "Cu 0.89 1.96 8.93", "Cu 2.68 0.30 9.53", "Cu 0.89 4.25 10.07", "Cu 2.68 2.52 10.49", "Cu 0.89 0.94 11.63", "Cu 2.68 4.76 11.63", "Cu 2.68 2.52 12.78", "Cu 0.89 4.25 13.20", "Cu 2.68 0.30 13.73", "Cu 0.89 1.96 14.34", "Cu 2.68 3.70 14.92", "Cu 0.89 5.37 15.46", "Cu 2.68 1.41 16.03", "Cu 0.89 3.11 16.61", "Cu 2.68 4.81 17.17", "Cu 0.89 0.84 17.73", "Cu 2.68 2.54 18.29", "Cu 0.89 4.24 18.88", "Cu 2.68 0.28 19.44", "Cu 0.89 1.96 19.98", "Cu 2.68 3.70 20.56", "Cu 0.89 5.36 21.17", "Cu 2.68 1.40 21.70", "Cu 0.89 3.13 22.12"]}, "run_times": ["search for the boundary's low forms, on the learned potential NEP89 (in LAMMPS) and the learned potential PET-MAD, 2 runs: 463 to 540 s each on 16 vCPUs (AMD EPYC).", "r²SCAN relaxation of the bulk, in our DFT code (1 atoms): 13 s on 16 vCPUs (AMD EPYC).", "r²SCAN relaxation of one form of the boundary, with single points of it and of the perfect crystal, in our DFT code, 5 runs (40 to 128 atoms): 69 to 275 s each on 16 vCPUs (AMD EPYC).", "r²SCAN relaxation of one form of the boundary, with single points of it and of the perfect crystal, in our DFT code, 2 runs (170 atoms): 244 to 252 s each on 32 vCPUs (AMD EPYC).", "search for the boundary's lowest vacancy and self-interstitial, on the search's potentials (160 atoms): 144 s on 16 vCPUs (Intel Xeon).", "r²SCAN relaxation of the boundary's supercell, in our DFT code, 3 runs (160 to 162 atoms): 27 to 95 s each on 16 vCPUs (AMD EPYC).", "search for the weakest cut, on the learned potential PET-MAD (40 atoms): 30 s on 16 vCPUs (AMD EPYC).", "r²SCAN relaxation and single point of the cleaved cell, in our DFT code (40 atoms): 249 s on 16 vCPUs (AMD EPYC).", "r²SCAN single points of the bicrystal and the perfect crystal, in our DFT code (21 atoms): 268 s on 16 vCPUs (AMD EPYC).", "PBEsol relaxation of the bulk, in our DFT code (1 atoms): 12 s on 16 vCPUs (AMD EPYC).", "PBEsol single points of the bicrystal and the perfect crystal, in our DFT code (21 atoms): 129 s on 16 vCPUs (AMD EPYC).", "PBEsol single point of the cleaved cell, in our DFT code (40 atoms): 104 s on 16 vCPUs (AMD EPYC).", "RPBE relaxation of the bulk, in our DFT code (1 atoms): 13 s on 16 vCPUs (AMD EPYC).", "RPBE single points of the bicrystal and the perfect crystal, in our DFT code (40 atoms): 154 s on 16 vCPUs (AMD EPYC).", "RPBE single point of the cleaved cell, in our DFT code (40 atoms): 126 s on 16 vCPUs (AMD EPYC).", "r²SCAN single points of the bicrystal and the perfect crystal, in our DFT code, 2 runs (128 to 170 atoms): 477 to 708 s each on 32 vCPUs (AMD EPYC)."]}